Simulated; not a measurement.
{"material": "amorphous Hf₇₆Al₁₆Ti₈ oxide", "nominal_atomic_percent": {"Al": 5.48, "Hf": 26.03, "O": 65.75, "Ti": 2.74}, "how_its_cells_were_made": "The learned potential PET-MAD-S 1.6 cooled 6 melts of about 101 atoms (starting temperature 3900 to 4500 K) at 87 to 99 K/ps, with its pressure corrected to DFT's, to 45% of their starting temperature, and then to 300 K in a few ps. VASP, in r²SCAN+rVV10 without spin, then relaxed each glass's atoms and volume at 0 K. Springs kept the hot anions from pairing. So fast a quench leaves more disorder than a real glass has, and the composition may really crystallise or unmix.", "cell": "Number 3 of 6. One cell's values scatter about the glass's.", "atoms_in_the_cell": {"Al": 4, "Hf": 26, "O": 64, "Ti": 3}, "structure": {"method": "A learned potential's quench, last relaxed in r²SCAN+rVV10 by our DFT code.", "cubic_cell_side_angstrom": 10.499, "positions_angstrom": {"Al": [[7.04, 1.34, 5.64], [3.86, 9.54, 6.5], [9.95, 2.47, 6.6], [3.37, 4.57, 10.31]], "Hf": [[0.91, 9.65, 5.57], [8.12, 9.26, 3.66], [0.15, 6.7, 3.12], [3.61, 2.2, 1.99], [0.42, 0.6, 2.09], [8.6, 4.18, 4.56], [0.72, 2.0, 9.27], [9.98, 6.92, 6.7], [9.19, 9.94, 7.51], [7.9, 3.52, 9.31], [5.65, 3.95, 7.29], [2.74, 6.67, 4.88], [6.86, 6.83, 5.83], [6.97, 1.54, 2.21], [6.26, 9.48, 8.27], [3.68, 1.74, 5.79], [3.26, 9.75, 3.37], [2.23, 4.34, 7.52], [1.66, 9.34, 9.36], [4.13, 6.94, 8.22], [5.56, 5.02, 2.92], [0.35, 5.89, 9.96], [2.96, 7.15, 1.29], [1.47, 3.46, 3.98], [9.14, 8.85, 0.42], [4.36, 1.51, 9.13]], "O": [[2.1, 7.82, 3.01], [3.06, 8.69, 8.0], [5.19, 0.46, 1.89], [6.97, 8.77, 1.15], [8.34, 2.51, 5.71], [6.7, 5.07, 9.96], [6.74, 8.08, 4.37], [5.65, 2.44, 5.84], [2.53, 0.51, 1.82], [9.32, 2.42, 8.35], [4.76, 0.29, 7.48], [7.96, 3.14, 2.95], [1.08, 2.71, 7.42], [5.41, 2.97, 2.63], [4.12, 4.87, 8.66], [0.04, 0.12, 8.93], [1.73, 4.0, 9.63], [0.33, 8.69, 7.31], [10.45, 2.36, 3.11], [5.62, 7.75, 9.58], [7.54, 4.45, 7.5], [2.58, 6.39, 9.81], [9.33, 8.08, 2.47], [8.16, 7.8, 7.2], [8.69, 6.89, 10.49], [2.81, 3.75, 5.61], [4.43, 8.43, 2.31], [7.34, 0.13, 6.91], [9.52, 4.38, 0.03], [9.28, 9.26, 5.2], [10.44, 3.8, 5.44], [2.4, 0.3, 6.42], [1.17, 10.16, 3.7], [0.63, 7.44, 5.09], [2.87, 1.88, 3.95], [2.67, 6.24, 6.84], [2.43, 0.84, 9.43], [8.11, 9.57, 9.26], [7.9, 2.43, 0.62], [9.7, 4.88, 2.85], [0.3, 5.54, 7.9], [8.77, 0.11, 2.0], [4.0, 2.88, 0.11], [4.44, 10.49, 4.86], [5.34, 5.91, 6.83], [5.5, 10.48, 9.87], [10.24, 0.73, 6.31], [2.9, 8.66, 5.24], [8.83, 6.15, 5.24], [2.29, 3.61, 2.12], [4.35, 6.12, 3.97], [1.57, 5.43, 3.92], [3.73, 2.74, 7.64], [7.17, 0.6, 4.03], [0.09, 2.09, 0.68], [0.2, 7.88, 9.64], [5.3, 8.33, 6.87], [4.18, 5.5, 1.19], [6.68, 4.98, 4.67], [3.22, 8.82, 0.18], [1.01, 6.32, 1.33], [6.84, 6.1, 1.98], [0.5, 9.64, 0.75], [6.14, 2.61, 8.79]], "Ti": [[9.42, 3.33, 1.62], [5.27, 9.32, 0.88], [6.91, 6.61, 0.25]]}}, "density": {"method": "The volume that VASP's r²SCAN+rVV10 gave after the learned potential's quench.", "known_error": "It was 4% from the measured density (root mean square) in 45 oxide glasses and dense films.", "g_per_cm3": 8.49}, "thermal_conductivity": {"method": "Calculated by the harmonic theory of Allen and Feldman, in r²SCAN+rVV10 without spin, by our plane-wave PAW DFT code. That relaxed the cell's atoms again at its volume, to 0.003 eV/Å, and found its force constants by perturbation theory, at 500 eV and Γ. They were interpolated to 4×4×4 wavevectors, with the long-ranged forces of the Born charges. A mode's diffusivity sums its couplings to the others by the heat flux, and we gave that sum's delta function a Gaussian's standard deviation of 1.2 meV, which is four spacings of the lower half of the modes. The modes have Bose–Einstein statistics, and the structure is frozen at every temperature. Anharmonicity, the long free paths of sound waves, any electrons' heat and a film's interfaces are left out.", "known_error": "It usually reads low, and it failed its check on films. For about 55 bulk oxide glasses at room temperature, it gave a median 0.8 of the measured value, and 0.65 to 1.1 for eight in ten. About a quarter of those were measured as diffusivities, which we multiplied by our own heat capacities. For 19 oxide and nitride films the median was 0.8 too, but that range was 0.5 to 1.6, and it predicted the changes between one laboratory's films no better than assuming none. In–Zn and In–Ga–Zn oxides read 0.45 to 0.75, and no oxide of Hf or Zr could be checked. Other temperatures are nearly unchecked, and the cold values can be much lower still, as Si₃N₄'s was at 100 K.", "at_300_k_w_per_m_k": 0.841, "along_x_y_and_z_at_300_k_w_per_m_k": [0.856, 0.844, 0.822], "by_temperature_w_per_m_k": {"100 K": 0.39, "150 K": 0.549, "200 K": 0.676, "250 K": 0.771, "300 K": 0.841, "400 K": 0.929, "500 K": 0.98, "600 K": 1.01}}, "dielectric_response": {"method": "Perturbation theory in r²SCAN+rVV10 by our DFT code, on a shifted 2×2×2 mesh, with the ions' part from the harmonic modes at Γ. One soft mode can dominate that part in a cell.", "known_error": "These weren't themselves checked against measurements. In 356 oxide cells both constants were a median 2% above those of a method in VASP, whose static constant erred by about 25% against measured oxides. That one was 1.6 to 1.8 times too high for five of nine films with much La or Zr, and only 0.4 to 0.6 of the four highest measured constants, those of Nb₂O₅, SrTa₂O₆, LaLuO₃ and a bismuth borate.", "electronic_dielectric_constant": 4.35, "static_dielectric_constant": 18.8, "mean_born_charges_e": {"Al": 3.12, "Hf": 5.03, "O": -2.45, "Ti": 4.59}}, "run_times": ["r²SCAN+rVV10 relaxation, perturbation theory with a field and Allen–Feldman sums in our DFT code (97 atoms): 766 s on 16 vCPUs (AMD EPYC)."]}